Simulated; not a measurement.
{"formula": "BaBi2Se4", "space_group": "Cmcm", "property": "surface energy and band edges", "of": {"face": "(1 0 0)", "termination": "BaBi2Se4, with BaBi2Se4 at 2.13 Å beneath it as cut"}, "method": {"name": "r²SCAN+rVV10 on a slab", "program": "dft"}, "notes": ["The cut breaks 8.0 Bi–Se (2.91 to 3.01 Å) and 6.0 Ba–Se (3.17 to 3.34 Å) bonds per nm², for the two new faces together.", "The slab is bare and stoichiometric. A learned potential (PET-OMat) chose its cut and starting positions, from which r²SCAN+rVV10 relaxed it, with its middle held.", "The values leave out spin–orbit coupling.", "The remaining notes are on the crystal's structure and ground state.", "The ground state's two gaps alone don't show whether spin–orbit coupling has inverted the bands.", "Without spin–orbit coupling, the gap in r²SCAN+rVV10 of a compound of Pb, Bi or Po can be far wider than the real one, as it is in PbTe and Bi₂Te₃.", "With spin–orbit coupling a gap in r²SCAN+rVV10 is usually too narrow, unless the bands are inverted, so it needn't be nearer the real one than the gap without."], "caution": "Some of these results are doubtful; see the notes after them.", "values": {"surface_energy_J_per_m2": null, "ionisation_energy_eV": null, "electron_affinity_eV": null}, "structure": {"cell": {"a": 4.261, "b": 13.914, "c": 14.407}, "sites": [["Ba", "4c", 0, 0.1114, 0.25], ["Bi", "8f", 0, 0.3655, 0.0689], ["Se", "4a", 0, 0, 0], ["Se", "4c", 0, 0.4427, 0.25], ["Se", "8f", 0, 0.2687, 0.6146]], "relaxed_in": "r²SCAN+rVV10", "starting_structure": "a calculated one from the Alexandria database", "slab": {"atoms": 112, "thickness_A": 17.0, "surface_cell": {"a": 13.91, "b": 14.41, "gamma": 90.0}}}, "ground_state": {"method": "r²SCAN+rVV10", "program": "dft", "energy_above_hull_meV_per_atom": 39, "magnetic_order": "none"}, "notes_on_the_results": {"notes": ["More than 3.5 Å below the face, neighbouring atoms move 0.5 Å against each other as the slab relaxes, so it may no longer be a piece of this crystal. So its figures are unreliable, and none is given as a value.", "The remaining notes are on the crystal's structure and ground state.", "The crystal lies 39 meV per atom above another structure of this formula, one built by analogy with a form of BaBi₂S₄, in space group P-6."], "on_the_method": {"known_error": "None applies, since it gives no value."}}, "run_times": {"this_property": ["The learned potential PET-OMat, first guess at the structure, which DFT may not use (14 atoms): 10 s on 4 vCPUs (AMD EPYC).", "The learned potential PET-OMat, screening and relaxations of candidate slabs, 3 runs (at most 128 atoms): from 77 s (1 face) to 8.6 min (13 faces) on 16 vCPUs, summing to 11 min.", "r²SCAN+rVV10 single point, 8 runs: from 28 s (14 atoms, 96 k-points) to 1.8 min (112 atoms, 6 k-points, cell with vacuum) on 16 vCPUs (AMD EPYC), summing to 7.1 min.", "r²SCAN+rVV10 single point (14 atoms, 16 k-points, cell with vacuum): 22 s on 4 vCPUs (AMD EPYC).", "r²SCAN+rVV10 single point, 5 runs: from 12 s (14 atoms, 84 k-points) to 2.3 min (28 atoms, 21 k-points, cell with vacuum) on 4 vCPUs, summing to 5.5 min.", "r²SCAN+rVV10 relaxation in a fixed cell, 2 runs (cell with vacuum, 5 steps): 76 s (28 atoms, 12 k-points) and 2.1 min (14 atoms, 36 k-points) on 4 vCPUs.", "r²SCAN+rVV10 relaxation in a fixed cell, 5 runs (cell with vacuum): from 43 s (28 atoms, 36 k-points, 5 steps) to 3.2 min (112 atoms, 4 k-points, 9 steps) on 16 vCPUs (AMD EPYC), summing to 9.1 min.", "r²SCAN+rVV10 single point with band energies, 3 runs (cell with vacuum): from 87 s (28 atoms, 28 k-points, bands at 32 k-points) to 4.7 min (112 atoms, 6 k-points, bands at 12 k-points) on 16 vCPUs (AMD EPYC), summing to 8.8 min.", "r²SCAN+rVV10 single point with band energies, 2 runs (14 atoms, bands at 1 k-point): 21 s (40 k-points) and 24 s (54 k-points) on 4 vCPUs (AMD EPYC).", "HSE06 single point with band energies (14 atoms, 40 k-points, bands at 2 k-points): 44 s on 32 vCPUs (Intel Xeon).", "HSE06 single point, 2 runs (cell with vacuum): 49 s (14 atoms, 16 k-points) and 5.2 min (56 atoms, 4 k-points) on 16 vCPUs (AMD EPYC).", "Together these used 12 vCPU-hours.", "These runs were for 4 cuts of its faces together."]}}